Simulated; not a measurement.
{"property": "adsorption energy", "adsorbate": "HNMe2", "adsorbate_name": "dimethylamine", "adsorbate_formula": "C2H7N", "surface": "bare Rh(111)", "series": ["Adsorption of ammonia and the methylamines on bare Rh(111), changing the number of methyl groups", "Adsorption of the secondary amines on bare Rh(111), changing the alkyl groups", "Adsorption of HNMe2 on the close-packed faces of bare metals, changing the metal"], "definition": "The energy of the slab with one adsorbate, less those of the relaxed clean slab and the free adsorbate, so that a negative one means binding. It has no zero-point, thermal or spin–orbit term.", "method": "Plane-wave PAW DFT, with a dipole correction and Gaussian smearing of 0.2 eV, extrapolated to none. r²SCAN+rVV10 relaxed the slabs at a cutoff of 570 eV with a shifted 2×2 mesh, and their energies are single points with a Γ-centred 3×3 mesh. rev-vdW-DF2 and vdW-DF2 each relaxed the lowest structure and its references again, with no search of its own (so a looser form may be lower in it) and with the slab scaled to its own lattice, at 510 eV (570 for vdW-DF2). The free adsorbate is in a box, at Γ with 0.01 eV of smearing, relaxed from a conformer that the learned potential OrbMol chose. The DFT code's cutoffs are the middle of a smooth edge, and its single points have its search for lower electronic states. The slab's runs have no spin, though r²SCAN+rVV10 would lower the clean one's free energy at this smearing by 0.10 eV by making it magnetic, which is probably an artefact.", "slab": "The slab was cut from the bulk crystal, with 4 atomic layers. The lowest 2 are held at the bulk's places. Its cell has 64 Rh, and one adsorbate on one side, which is 1.01 per nm².", "search": "The learned potential PET-MAD with D3 and another learned potential proposed poses from 240 starts and 48 further moves. DFT took a few steps in 7 trials, and went on to relax 4. The search was for the whole molecule, and didn't look for its reactions, whose products may lie much lower. Starts were put in contact, so a barrier may lie between the gas and a structure here.", "known_errors": "Against 16 measured energies of NH₃ and small organic molecules on Cu, Ag, Au and Pt, r²SCAN+rVV10 failed our check. It missed them by 0.22 eV on average (31% of their mean), always binding too strongly, and changes between like cases by 0.22 eV (42%). The other methods' errors in the energies were 11% in rev-vdW-DF2, 34% in vdW-DF2 and 55% in RPBE (4 cases). Against the RPA on its own structures, on Cu, Ru, Mo and TiN, r²SCAN+rVV10 bound molecules more strongly by 0.42 eV on average (44%, in 38 cases), and atoms and radicals by 0.45 eV (12%, in 17). rev-vdW-DF2 did so by 21% and 13%. In 70 random cases, two searches that were at least as thorough as this one differed by over 0.05 eV in five (by up to 1.2 eV, or about 50%), and in a sixth only one of them found a minimum with the molecule whole. So a lower structure is missed in a few per cent or more. In 25 cases, 1.3 to 2 times the area moved the energy by 0.02 eV on average (1%), and 0.19 at most. On ten metallic faces two more held layers moved CO's and O's energies by 0.06 eV on average (2%), and by 0.13 at most.", "adsorption_energy_eV": {"r²SCAN+rVV10": -1.61, "rev-vdW-DF2": -1.4, "vdW-DF2": -1.07}, "agreement": "The 3 functionals agree on the sign. They span 0.54 eV, or 34% of r²SCAN+rVV10's value.", "log10_of_the_desorption_rate_per_s": {"about": "Only an estimate, which takes the binding energy for the barrier. Its prefactor of 1e16 per second is assumed, and could be off by two or three powers of ten. Each 0.1 eV of error in the energy is about another, and r²SCAN+rVV10 mostly binds too strongly, so the true rate is probably higher, and may lie outside the range. A reaction may come first.", "150 °C": {"r²SCAN+rVV10": -3, "range_over_the_functionals": [-3, 3]}, "300 °C": {"r²SCAN+rVV10": 2, "range_over_the_functionals": [2, 7]}}, "in_r²SCAN+rVV10": {"geometry": {"about": "A bond here is a distance within 0.4 Å of the sum of two covalent radii, or 0.3 Å with H.", "binding": "Its N is bonded to 1 Rh of the surface.", "bonds_to_the_surface": {"adsorbate N (which had bonds to 2 C and 1 H) to surface Rh": {"ang": [2.15], "bond_index_ICOBI": [0.36]}}, "height_of_its_lowest_N_over_the_outermost_Rh_ang": 2.28, "its_most_changed_bonds_free_and_adsorbed_ang": {"C–N": [[1.452, 1.474], [1.452, 1.474]]}, "angles_free_and_adsorbed_deg": {"at its bonded N": [[109.4, 109.4, 112.1], [108.2, 108.2, 110.5]]}, "largest_move_in_the_slab_but_for_H_ang": {"Rh": 0.14}, "shortest_distance_to_its_periodic_images_ang": 6.52}, "parts_of_the_energy_eV": {"straining_the_slab": 0.08, "straining_the_adsorbate": 0.03, "joining_the_two_in_those_shapes": -1.72}, "rVV10's_term_within_the_whole_eV": -0.4, "bader_charges_e": {"net_on_the_adsorbate's_atoms": 0.17, "at_its_closest_bonds_before_and_after": {"adsorbate N (which had bonds to 2 C and 1 H)": [-1.03, -1.01], "surface Rh": [-0.06, 0.12]}}, "dipole_of_the_free_adsorbate_debye": 0.97, "work_function_clean_and_covered_eV": [5.23, 4.08], "d_band_centre_of_the_clean_site_from_the_fermi_level_eV": {"Rh": -1.91}, "other_relaxed_structures": [{"binding": "2 of its H are each bonded to 1 Rh of the surface.", "closest_bonds": ["adsorbate H (which had bonds to 1 C) to surface Rh, 2.00 Å", "adsorbate H (which had bonds to 1 C) to surface Rh, 2.01 Å"], "energy_from_the_same_zero_eV": -0.83}], "structure": {"about": "In Å, from the slab's nearest atom, with z along the outward normal.", "cell_ang": [[10.714, 0.0, 0.0], [-5.357, 9.279, 0.0], [0.0, 0.0, 27.0]], "adsorbate": ["C 0.96 0.84 2.80", "N -0.10 0.06 2.15", "C -0.25 -1.26 2.80", "H 0.99 1.85 2.38", "H 0.79 0.90 3.88", "H 1.93 0.36 2.61", "H -0.98 0.57 2.26", "H -1.11 -1.78 2.37", "H -0.39 -1.13 3.88", "H 0.65 -1.85 2.61"], "nearest_atoms_of_the_slab": ["Rh 0.00 0.00 0.00", "Rh -1.35 -2.33 -0.15", "Rh 1.34 2.33 -0.15", "Rh 1.35 -2.33 -0.14", "Rh 2.69 0.00 -0.14", "Rh -1.35 2.34 -0.14", "Rh -2.71 0.00 -0.14", "Rh -4.03 -2.32 -0.14", "Rh -0.01 4.65 -0.14", "Rh 4.01 2.33 -0.14"]}}, "as_the_other_functionals_relaxed_it": {"rev-vdW-DF2": {"lattice_longer_by_percent": 0.6, "bond_from_its_N_to_Rh_ang": 2.17}, "vdW-DF2": {"lattice_longer_by_percent": 4.3, "bond_from_its_N_to_Rh_ang": 2.27}}, "orbital_levels_from_the_vacuum_eV": {"about": "An empty level within 1.2 eV of the vacuum is left out.", "r²SCAN+rVV10": {"free_adsorbate": {"highest_filled": -5.28}}}, "runs_below": "They are those on the slab with its adsorbate, and any that ran out of memory. The references' had like inputs, and are left out with their warnings. The first steps were stopped after six on purpose, which the DFT code can call a failure.", "run_times": ["relaxations with a learned potential, and not DFT (74 atoms): 18 s on one shared H100.", "search for poses with the learned potential PET-MAD-S 1.6.0 and D3 (74 atoms): 1,500 s on 16 vCPUs (Intel Xeon).", "r²SCAN+rVV10 first steps from several poses in the DFT code, 2 runs (74 atoms): 708 to 767 s each on 8 vCPUs (AMD EPYC).", "r²SCAN+rVV10 relaxation, 2 runs (74 atoms): 454 to 486 s each on 8 vCPUs (AMD EPYC).", "r²SCAN+rVV10 single point, 2 runs (74 atoms): 553 to 2,080 s each on 8 vCPUs (Intel Xeon).", "rev-vdW-DF2 relaxation (74 atoms): 137 s on 8 vCPUs (Intel Xeon).", "rev-vdW-DF2 single point (74 atoms): 83 s on 8 vCPUs (AMD EPYC).", "vdW-DF2 relaxation (74 atoms): 219 s on 8 vCPUs (AMD EPYC).", "vdW-DF2 single point (74 atoms): 286 s on 8 vCPUs (Intel Xeon)."]}